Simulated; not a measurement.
{"material": "amorphous Si₀.₉Hf₀.₁O₂ on monolayer WS₂", "family": "amorphous insulators on monolayer channels", "design": {"channel": "WS2", "host": "Si", "guest": "Hf", "share": 0.1, "nitrogen": 0}, "what": "one periodic stack of amorphous Si₀.₉Hf₀.₁O₂ and monolayer WS₂, with two interfaces", "formula": "Hf4W12H8O86S24Si37", "method": "A stack is periodic, with one perfect trigonal prismatic sheet of 12 formula units between the two faces of a film of the insulator. The film was melted and quenched alone by the learned potential PET-MAD, with every mass set to 25 u, and four hydrogens on each face, which extra anions balance (two H₂O in an oxide). Restraints kept it within 21 Å, the anions apart, and each hydrogen on an anion near its face. That potential, with D3's dispersion, laid the sheet on the film and set the stack's height. Then r²SCAN+rVV10 relaxed its atoms for up to about eight steps at Γ, and r²SCAN at one other k-point lined up the sheet and the film's middle by the potentials at their atoms. The insulator's edges are medians over 6 cells of the glass alone, which PET-MAD quenched and r²SCAN relaxed. They are from PBE0 with 1/ε∞ of exact exchange, in one snapshot of PET-MAD's zero-point and 300 K vibrations. The sheet is cut from the 2H crystal, as r²SCAN+rVV10 relaxes that. Its edges are the free sheet's in HSE06, each moved as spin–orbit coupling moves r²SCAN's. The code is our DFT code, but for the crystal, the spin–orbit shifts and the glass's ε∞, which are VASP's.", "check_against_measurements": {"summary": "This method failed its check, against 20 barriers for holes by photoemission on MoS₂ and WS₂ of one or more layers. A change of insulator was 1.31 eV off (root mean square), where 0.5 was allowed and predicting no change gives 1.28. The values were 1.0 eV off, and the worst, one each of TiO₂ and ZnO, 2.5 eV. Three changes of channel on silica were 0.95 eV off, against 0.57. Six conduction edges by internal photoemission were from 0.4 eV too low to 1.4 eV too high. These figures are from before hydrogen was tethered to the anions in the melt. The channel's gap, which the barrier for electrons subtracts, is unchecked, as are the density, the permittivity and the bonds.", "properties": {}}, "caveats": ["The barriers rest on the dipoles of the film's faces, which the potential and the assumed amount of hydrogen set, and the standard errors leave that out. The potential feels no long-range field, and nothing keeps a film unpolarised. So a stack's barriers are for the film's middle, between faces whose own can differ by 2 eV. An insulator that is grown on a sheet may meet it quite differently, and its screening of the sheet's gap isn't included.", "A stack has a gap if r²SCAN gives it over 0.3 eV at its one k-point. The others are averaged in, and the mean is unsound if they are the majority.", "By our own rule, a cell is partly crystallised if its cations' strongest Bragg peak is over half a perfect crystal's. Glassy ones have 0.15 to 0.4 of it, and some lie between.", "The hybrid's gaps of these glasses can miss those of real films by about 2 eV either way. Silica's is 9.9 eV against a measured 8.9 (Afanas'ev and Stesmans, 2000).", "The quick quench leaves defects in some films, such as molecules of water, or silicon with under four anions."], "against_photoemission": "This very pair wasn't compared. In the check's SiO₂ on monolayer WS₂, the barrier for holes is 0.97 eV above one group's measured value. In the check's SiO₂ on multilayer WS₂, the insulator's conduction edge over the channel's valence edge is 0.59 eV above one group's measured value, and the barrier for holes is 0.85 eV above one group's measured value. This design may miss by another amount.", "this_stack": {"electron_barrier_ev": 1.651, "hole_barrier_ev": 5.391, "r2scan_gap_at_one_k_point_ev": 2.448}, "mean_of_all_stacks": {"electron_barrier_ev": 2.865, "hole_barrier_ev": 4.177, "percent_with_a_gap": 87.5}, "partly_crystallised": false, "strongest_bragg_peak_of_the_cations": 0.248, "closest_pair_across_without_hydrogen": {"atoms": "S–O", "angstrom": 2.88}, "hydrogens_on_no_anion": 0, "oxygens_with_two_or_more_hydrogens": 1, "silicons_with_under_four_anions": 1, "quench_ps": 13.8, "structure_from_learned_potential": {"lattice_angstrom": [[10.97, 0.0, 0.0], [-5.485, 9.5, 0.0], [0.0, 0.0, 27.638]], "sites_fractional": [["W", 0.18, 0.6822, 0.0503], ["S", 0.8462, 0.3492, 0.9943], ["S", 0.8469, 0.35, 0.1075], ["W", 0.3475, 0.0159, 0.0507], ["S", 0.0138, 0.682, 0.9936], ["S", 0.0142, 0.6844, 0.1068], ["W", 0.1807, 0.1831, 0.0504], ["S", 0.8466, 0.8508, 0.9932], ["S", 0.8487, 0.8506, 0.105], ["W", 0.3464, 0.5166, 0.0498], ["S", 0.0151, 0.1843, 0.9943], ["S", 0.0138, 0.1828, 0.107], ["W", 0.5135, 0.8491, 0.0504], ["S", 0.179, 0.5158, 0.9936], ["S", 0.1803, 0.5162, 0.1066], ["W", 0.5139, 0.3501, 0.051], ["S", 0.1824, 0.0171, 0.9938], ["S", 0.18, 0.0156, 0.1066], ["W", 0.6798, 0.6824, 0.0498], ["S", 0.3477, 0.3492, 0.9938], ["S", 0.346, 0.351, 0.1063], ["W", 0.8475, 0.0176, 0.0501], ["S", 0.5135, 0.6834, 0.9933], ["S", 0.5138, 0.6828, 0.1065], ["W", 0.6805, 0.183, 0.051], ["S", 0.3469, 0.8495, 0.994], ["S", 0.347, 0.8486, 0.107], ["W", 0.847, 0.5164, 0.0507], ["S", 0.514, 0.184, 0.995], ["S", 0.5133, 0.1826, 0.1074], ["W", 0.0148, 0.8496, 0.0494], ["S", 0.68, 0.5151, 0.994], ["S", 0.6802, 0.5177, 0.1072], ["W", 0.0133, 0.3497, 0.0506], ["S", 0.6805, 0.0169, 0.9944], ["S", 0.6804, 0.0153, 0.1071], ["Si", 0.2272, 0.4601, 0.6947], ["Si", 0.8145, 0.7678, 0.4536], ["O", 0.1031, 0.4109, 0.7331], ["O", 0.2144, 0.4778, 0.3484], ["O", 0.4811, 0.5406, 0.3511], ["O", 0.8838, 0.9979, 0.2589], ["O", 0.4628, 0.1172, 0.5819], ["O", 0.4309, 0.8513, 0.8384], ["Si", 0.1746, 0.7607, 0.7728], ["Si", 0.4285, 0.2315, 0.2523], ["O", 0.5675, 0.0869, 0.7036], ["O", 0.7703, 0.8226, 0.3387], ["O", 0.9301, 0.8424, 0.4136], ["Si", 0.2598, 0.5852, 0.6235], ["O", 0.8596, 0.8382, 0.5081], ["O", 0.003, 0.1441, 0.7403], ["O", 0.8984, 0.2719, 0.7958], ["Si", 0.611, 0.4275, 0.7868], ["O", 0.6723, 0.635, 0.5678], ["O", 0.9272, 0.5054, 0.393], ["O", 0.8977, 0.1045, 0.8924], ["O", 0.4018, 0.6151, 0.5941], ["O", 0.5736, 0.6172, 0.6754], ["O", 0.2528, 0.6112, 0.8828], ["O", 0.5363, 0.0459, 0.9053], ["O", 0.6429, 0.8515, 0.5805], ["O", 0.7927, 0.4557, 0.233], ["O", 0.4813, 0.3461, 0.2947], ["O", 0.2277, 0.5818, 0.2128], ["Si", 0.7086, 0.1875, 0.6715], ["O", 0.9162, 0.1418, 0.3414], ["O", 0.9925, 0.5253, 0.3002], ["O", 0.667, 0.3798, 0.5295], ["O", 0.2184, 0.6485, 0.7915], ["Si", 0.9951, 0.099, 0.2997], ["O", 0.7958, 0.6115, 0.483], ["O", 0.3375, 0.4102, 0.7105], ["Si", 0.8253, 0.4099, 0.2846], ["O", 0.1251, 0.8092, 0.8223], ["Si", 0.088, 0.7391, 0.6003], ["O", 0.282, 0.08, 0.262], ["Si", 0.7631, 0.2694, 0.8203], ["O", 0.3672, 0.546, 0.4315], ["Si", 0.3361, 0.6815, 0.8331], ["O", 0.3728, 0.0593, 0.8363], ["O", 0.5214, 0.4564, 0.4744], ["Si", 0.4012, 0.0292, 0.715], ["O", 0.5836, 0.43, 0.7293], ["O", 0.6291, 0.111, 0.8156], ["O", 0.4659, 0.3243, 0.8154], ["O", 0.9471, 0.7211, 0.3366], ["O", 0.7107, 0.0944, 0.6257], ["O", 0.3005, 0.6303, 0.6811], ["Hf", 0.5827, 0.3146, 0.5954], ["Si", 0.3671, 0.9734, 0.6108], ["O", 0.948, 0.688, 0.5655], ["O", 0.3651, 0.4825, 0.264], ["Si", 0.6161, 0.9257, 0.6267], ["O", 0.9491, 0.5751, 0.8778], ["O", 0.8167, 0.2594, 0.284], ["O", 0.7074, 0.3191, 0.6457], ["Si", 0.3739, 0.9979, 0.2647], ["O", 0.3734, 0.9416, 0.3196], ["O", 0.6421, 0.7686, 0.7587], ["O", 0.4775, 0.3717, 0.6376], ["Si", 0.3185, 0.784, 0.339], ["Si", 0.995, 0.7991, 0.7039], ["O", 0.0439, 0.0001, 0.3307], ["Si", 0.6038, 0.6904, 0.8108], ["Si", 0.659, 0.4396, 0.4778], ["O", 0.6766, 0.7946, 0.8561], ["O", 0.4995, 0.6691, 0.5103], ["O", 0.2859, 0.6894, 0.2905], ["O", 0.7429, 0.2145, 0.376], ["O", 0.0359, 0.7034, 0.7384], ["Si", 0.5504, 0.6887, 0.5652], ["O", 0.7271, 0.3796, 0.7934], ["Si", 0.4908, 0.451, 0.6882], ["Si", 0.9216, 0.85, 0.3524], ["O", 0.2226, 0.8819, 0.5804], ["O", 0.6678, 0.8795, 0.6745], ["O", 0.654, 0.9901, 0.3098], ["O", 0.5102, 0.7872, 0.2336], ["O", 0.4508, 0.887, 0.6212], ["O", 0.1482, 0.6296, 0.602], ["O", 0.1063, 0.2473, 0.2748], ["Si", 0.5066, 0.5933, 0.4616], ["O", 0.3256, 0.8722, 0.2254], ["O", 0.8334, 0.7643, 0.7016], ["O", 0.5199, 0.1476, 0.2509], ["O", 0.3933, 0.1497, 0.7451], ["O", 0.1949, 0.1369, 0.7995], ["Si", 0.7725, 0.1411, 0.3281], ["Si", 0.9605, 0.2649, 0.7439], ["O", 0.8456, 0.2404, 0.7036], ["Si", 0.055, 0.0472, 0.7665], ["Si", 0.3455, 0.7331, 0.2337], ["O", 0.3252, 0.0077, 0.6631], ["O", 0.1744, 0.4162, 0.6377], ["O", 0.9807, 0.8374, 0.8924], ["Si", 0.4993, 0.503, 0.2953], ["O", 0.637, 0.6283, 0.2724], ["O", 0.6773, 0.3705, 0.4299], ["O", 0.0378, 0.7728, 0.6506], ["Hf", 0.6886, 0.8424, 0.2749], ["Si", 0.3538, 0.1647, 0.8004], ["O", 0.7576, 0.7856, 0.2036], ["O", 0.0839, 0.9589, 0.7249], ["O", 0.1699, 0.7228, 0.3672], ["Si", 0.3642, 0.5731, 0.3737], ["Si", 0.6823, 0.7592, 0.7035], ["O", 0.4347, 0.6168, 0.8174], ["Si", 0.0161, 0.7308, 0.8657], ["Si", 0.8226, 0.6961, 0.539], ["Hf", 0.8723, 0.9296, 0.8693], ["O", 0.6556, 0.7104, 0.4366], ["Si", 0.0105, 0.6211, 0.35], ["Si", 0.7685, 0.3714, 0.3833], ["O", 0.9321, 0.9449, 0.8029], ["O", 0.4175, 0.7436, 0.3703], ["O", 0.7335, 0.4153, 0.3306], ["Hf", 0.1804, 0.4543, 0.2763], ["Si", 0.4912, 0.0155, 0.8489], ["O", 0.3139, 0.8858, 0.7464], ["O", 0.7945, 0.3049, 0.8775], ["O", 0.436, 0.3058, 0.2006], ["O", 0.663, 0.5809, 0.8101], ["H", 0.4129, 0.3798, 0.2031], ["H", 0.859, 0.8417, 0.2051], ["H", 0.7227, 0.3805, 0.2134], ["H", 0.7293, 0.6904, 0.2149], ["H", 0.8555, 0.4091, 0.8829], ["H", 0.3061, 0.61, 0.9102], ["H", 0.6172, 0.1385, 0.9106], ["H", 0.8843, 0.185, 0.8945]]}, "structure_after_r2scan": {"lattice_angstrom": [[10.97, 0.0, 0.0], [-5.485, 9.5, 0.0], [0.0, 0.0, 27.638]], "sites_fractional": [["W", 0.2253, 0.7435, 0.0496], ["S", 0.8926, 0.4101, 0.9922], ["S", 0.8921, 0.4104, 0.1059], ["W", 0.3921, 0.0766, 0.0488], ["S", 0.06, 0.7422, 0.9921], ["S", 0.058, 0.7443, 0.1057], ["W", 0.2256, 0.2435, 0.0486], ["S", 0.8911, 0.9112, 0.991], ["S", 0.8928, 0.9105, 0.1042], ["W", 0.3931, 0.5774, 0.0485], ["S", 0.0598, 0.245, 0.992], ["S", 0.0591, 0.2431, 0.1058], ["W", 0.5587, 0.91, 0.0488], ["S", 0.2254, 0.5771, 0.9929], ["S", 0.2266, 0.5767, 0.1055], ["W", 0.5591, 0.4103, 0.0486], ["S", 0.2267, 0.0775, 0.9915], ["S", 0.2245, 0.0758, 0.1052], ["W", 0.7249, 0.7432, 0.0481], ["S", 0.3923, 0.4101, 0.9917], ["S", 0.3924, 0.4111, 0.1051], ["W", 0.8926, 0.0781, 0.0484], ["S", 0.5583, 0.7441, 0.9914], ["S", 0.5595, 0.7435, 0.1054], ["W", 0.7257, 0.2436, 0.0489], ["S", 0.39, 0.908, 0.9927], ["S", 0.3929, 0.9107, 0.106], ["W", 0.8922, 0.5768, 0.0487], ["S", 0.5588, 0.2436, 0.9921], ["S", 0.5592, 0.2437, 0.1056], ["W", 0.0593, 0.9102, 0.0478], ["S", 0.7257, 0.5762, 0.9915], ["S", 0.7253, 0.5773, 0.1052], ["W", 0.0587, 0.4098, 0.0492], ["S", 0.7255, 0.0771, 0.9922], ["S", 0.7259, 0.0768, 0.1057], ["Si", 0.2163, 0.4449, 0.6957], ["Si", 0.7989, 0.7504, 0.454], ["O", 0.092, 0.3927, 0.734], ["O", 0.1964, 0.456, 0.3499], ["O", 0.464, 0.5196, 0.3524], ["O", 0.8691, 0.9777, 0.259], ["O", 0.4539, 0.1054, 0.5832], ["O", 0.4199, 0.8396, 0.8405], ["Si", 0.1691, 0.7466, 0.772], ["Si", 0.4067, 0.2087, 0.2531], ["O", 0.559, 0.0746, 0.7026], ["O", 0.754, 0.8044, 0.3388], ["O", 0.9142, 0.8262, 0.4141], ["Si", 0.2469, 0.569, 0.6242], ["O", 0.8432, 0.8193, 0.5088], ["O", 0.9889, 0.1245, 0.7419], ["O", 0.8855, 0.2569, 0.7953], ["Si", 0.6039, 0.4182, 0.7879], ["O", 0.6596, 0.6153, 0.5688], ["O", 0.9106, 0.4837, 0.3931], ["O", 0.9109, 0.1039, 0.8903], ["O", 0.3888, 0.599, 0.5949], ["O", 0.5631, 0.6066, 0.6768], ["O", 0.2288, 0.5926, 0.8787], ["O", 0.5357, 0.0429, 0.9047], ["O", 0.6313, 0.833, 0.5818], ["O", 0.7729, 0.4356, 0.2338], ["O", 0.4622, 0.3242, 0.2955], ["O", 0.2071, 0.5593, 0.215], ["Si", 0.7007, 0.1735, 0.6706], ["O", 0.9002, 0.1223, 0.3411], ["O", 0.9748, 0.5062, 0.3005], ["O", 0.6565, 0.3644, 0.5302], ["O", 0.2187, 0.6372, 0.7882], ["Si", 0.9797, 0.0786, 0.2998], ["O", 0.7823, 0.5937, 0.4831], ["O", 0.3284, 0.3973, 0.7114], ["Si", 0.8077, 0.3899, 0.2848], ["O", 0.1199, 0.7917, 0.822], ["Si", 0.0771, 0.7253, 0.6008], ["O", 0.2625, 0.0563, 0.2642], ["Si", 0.7522, 0.2567, 0.8203], ["O", 0.351, 0.5253, 0.4329], ["Si", 0.3279, 0.67, 0.833], ["O", 0.3624, 0.047, 0.837], ["O", 0.5085, 0.4375, 0.4749], ["Si", 0.3936, 0.0183, 0.7152], ["O", 0.5764, 0.421, 0.7303], ["O", 0.6166, 0.0995, 0.8142], ["O", 0.4585, 0.3135, 0.816], ["O", 0.9283, 0.7001, 0.3379], ["O", 0.7014, 0.0794, 0.6249], ["O", 0.2877, 0.6148, 0.6818], ["Hf", 0.573, 0.3024, 0.5962], ["Si", 0.3572, 0.9602, 0.6115], ["O", 0.9373, 0.673, 0.5654], ["O", 0.3482, 0.4636, 0.2657], ["Si", 0.6059, 0.9109, 0.6272], ["O", 0.9322, 0.5586, 0.8757], ["O", 0.8001, 0.2397, 0.2839], ["O", 0.7002, 0.3061, 0.6449], ["Si", 0.357, 0.9768, 0.2659], ["O", 0.3589, 0.9213, 0.3208], ["O", 0.6364, 0.7606, 0.7603], ["O", 0.4698, 0.3601, 0.639], ["Si", 0.3026, 0.7635, 0.3403], ["Si", 0.9857, 0.7853, 0.7046], ["O", 0.028, 0.9805, 0.3316], ["Si", 0.6008, 0.6838, 0.813], ["Si", 0.646, 0.4211, 0.4781], ["O", 0.6765, 0.789, 0.8577], ["O", 0.4877, 0.6499, 0.5113], ["O", 0.2713, 0.668, 0.2922], ["O", 0.7255, 0.1923, 0.3758], ["O", 0.0296, 0.6893, 0.7377], ["Si", 0.5379, 0.6705, 0.5662], ["O", 0.7196, 0.3694, 0.7935], ["Si", 0.4825, 0.4403, 0.6895], ["Si", 0.9047, 0.8307, 0.3528], ["O", 0.2127, 0.8678, 0.5811], ["O", 0.6599, 0.8684, 0.6755], ["O", 0.6382, 0.9687, 0.309], ["O", 0.4923, 0.7639, 0.2342], ["O", 0.4408, 0.8734, 0.6218], ["O", 0.136, 0.6145, 0.6029], ["O", 0.0921, 0.2263, 0.2753], ["Si", 0.4919, 0.5736, 0.4622], ["O", 0.3082, 0.8498, 0.2272], ["O", 0.8238, 0.7507, 0.7028], ["O", 0.5009, 0.1272, 0.2514], ["O", 0.3877, 0.139, 0.7456], ["O", 0.1879, 0.1267, 0.7993], ["Si", 0.7558, 0.1199, 0.3275], ["Si", 0.9489, 0.247, 0.7443], ["O", 0.8379, 0.2233, 0.7024], ["Si", 0.045, 0.0312, 0.7685], ["Si", 0.3277, 0.7108, 0.235], ["O", 0.3151, 0.9955, 0.6636], ["O", 0.1633, 0.4003, 0.6387], ["O", 0.9818, 0.8267, 0.8927], ["Si", 0.4824, 0.4823, 0.2963], ["O", 0.6208, 0.6076, 0.2736], ["O", 0.6631, 0.3496, 0.4306], ["O", 0.0262, 0.7603, 0.6506], ["Hf", 0.6737, 0.8205, 0.2738], ["Si", 0.3464, 0.1538, 0.8009], ["O", 0.7467, 0.7651, 0.2029], ["O", 0.0743, 0.9442, 0.7263], ["O", 0.1526, 0.7025, 0.3676], ["Si", 0.3466, 0.5515, 0.3749], ["Si", 0.674, 0.7483, 0.705], ["O", 0.432, 0.6096, 0.8199], ["Si", 0.0089, 0.7158, 0.8652], ["Si", 0.8094, 0.6779, 0.5394], ["Hf", 0.8718, 0.9199, 0.8735], ["O", 0.6402, 0.6909, 0.4369], ["Si", 0.9932, 0.6009, 0.3504], ["Si", 0.7521, 0.3495, 0.3833], ["O", 0.9275, 0.9279, 0.8062], ["O", 0.3993, 0.7221, 0.3725], ["O", 0.7158, 0.394, 0.331], ["Hf", 0.1628, 0.4325, 0.2775], ["Si", 0.4826, 0.0052, 0.8495], ["O", 0.3074, 0.8747, 0.7461], ["O", 0.785, 0.2905, 0.8774], ["O", 0.4086, 0.2797, 0.2015], ["O", 0.6571, 0.5719, 0.8111], ["H", 0.3846, 0.3533, 0.2032], ["H", 0.8478, 0.8249, 0.2021], ["H", 0.7057, 0.3607, 0.2134], ["H", 0.7247, 0.6705, 0.2121], ["H", 0.8446, 0.3951, 0.8831], ["H", 0.2628, 0.5966, 0.9112], ["H", 0.6195, 0.1346, 0.9086], ["H", 0.8953, 0.183, 0.8915]]}, "definitions": "The barrier for holes is the channel's valence edge less the insulator's, and that for electrons is the insulator's conduction edge less the channel's. By our own rule, the glass's valence edge passes over one filled level for every 20 anions, which in oxides usually puts it 0.2 to 0.7 eV under the highest, and with nitrogen can put it further. Its conduction edge passes over up to as many empty levels that are spread over fewer than ten atoms.", "run_times": ["r²SCAN and HSE06 on the channel in our DFT code, 2 runs (3 to 12 atoms): 22 to 28 s each on 16 vCPUs (AMD EPYC, Intel Xeon).", "melt, quench and vibrations of the glass with PET-MAD, 6 runs (114 atoms): 2,569 to 2,647 s each on 4 vCPUs (AMD EPYC).", "r²SCAN relaxation of the glass in our DFT code, 6 runs (114 atoms): 123 to 323 s each on 16 vCPUs (AMD EPYC, Intel Xeon).", "levels of the glass in our DFT code, once with HSE06 and twice with dielectric-dependent PBE0, 6 runs (114 atoms): 223 to 369 s each on 16 vCPUs (AMD EPYC, Intel Xeon).", "melt and quench of the film with PET-MAD, 16 runs (135 atoms): 1,842 to 2,416 s each on 4 vCPUs (AMD EPYC).", "relaxation of the sheet on the film with PET-MAD and D3, 16 runs (171 atoms): 439 to 982 s each on 4 vCPUs (AMD EPYC).", "r²SCAN+rVV10 relaxation of the stack in our DFT code, 16 runs (171 atoms): 60 to 138 s each on 16 vCPUs (AMD EPYC, Intel Xeon)."]}